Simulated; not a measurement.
{"material": "amorphous Al₂Sr₂O₅ on 4H-SiC", "family": "amorphous insulators on GaN and silicon carbide", "design": {"channel": "4H-SiC", "host": "Sr", "guest": "Al", "share": 0.5, "nitrogen": 0}, "what": "one cell of amorphous Al₂Sr₂O₅", "formula": "Al24Sr24O60", "method": "Quenched from the melt with the learned potential PET-MAD, which also gave the vibrations, and relaxed with its cell in r²SCAN (our DFT code). The gap with vibrations is from one snapshot, so its difference from the gap at rest is noisy. A gap is at Γ. It passes over one filled level for every 20 anions, and up to as many empty ones that are spread over fewer than ten atoms. Our DFT code is version 0.2.0, and VASP is version 6.6.1, in our patched build r10. PET-MAD gives forces in two ways, as the gradient of its energy and by a quicker direct prediction, which needn't agree with it. This cell was quenched with the gradient, and the glasses in the method's own check against measurements with the direct forces. The optical permittivity is from r²SCAN in VASP.", "check_against_measurements": {"summary": "Barriers for holes were compared with 18 photoemission values from three groups, mostly of simple oxides on GaN. A change of insulator within one group's values was 0.63 eV off, against 1.03 eV for predicting no change, but among the metal oxides alone it was hardly better than predicting no change. Barriers for electrons failed the same check (1.6 eV off, no better than no change), and oxynitrides, the interface's own dipole and the other properties are unchecked.", "properties": {"barrier for holes": {"bar": "missed, with an error in a change of 0.63 eV, where 0.5 was allowed and predicting no change gives 1.03", "least_change_taken_as_resolved": "0.65 eV"}}, "failed": {"barrier for electrons": "an error in a change of 1.63 eV, against a bar of 0.50 and 1.60 for predicting no change"}}, "known_limit": "Against 12 measured cases on GaN and SiC, ten of this method's conduction edges were within about 0.8 eV, as often high as low. MgO's was about 3 eV too low, and that of an oxide of Al and Ti 1.5 eV too high. So a change in the barrier for electrons between insulators was no better than predicting none.", "caveats": ["By our own rule, a cell is partly crystallised if its cations' strongest Bragg peak is over half a perfect crystal's. Glassy ones have 0.15 to 0.4 of it, and some lie between.", "The hybrid's gaps of these glasses can miss those of real films by about 2 eV either way. Silica's is 9.9 eV against a measured 8.9 (Afanas'ev and Stesmans, 2000), and MgO's barriers on GaN are 2.3 eV for holes and 0.1 for electrons, against a measured 1.2 and 2.8 (Supardan and colleagues, 2019)."], "quench_ps": 13.8, "partly_crystallised": false, "density_g_cm3": 3.743, "optical_permittivity_zz": 2.865, "gap_ev": {"r2scan": 3.777, "hse06": 4.78, "dielectric_dependent_pbe0": 6.43, "dielectric_dependent_pbe0_with_vibrations": 6.14}, "cations": {"Al": {"anions_around": 4.0, "median_bond_angstrom": 1.767}, "Sr": {"anions_around": 6.125, "median_bond_angstrom": 2.568}}, "largest_force_left_ev_angstrom": 0.05, "structure_from_learned_potential": {"lattice_angstrom": [[11.831, 0.0, 0.0], [0.0, 11.831, 0.0], [0.0, 0.0, 11.831]], "sites_fractional": [["Sr", 0.7058, 0.8709, 0.7062], ["Al", 0.7278, 0.3275, 0.4225], ["Sr", 0.1116, 0.5432, 0.1032], ["O", 0.2667, 0.5925, 0.8633], ["Al", 0.1403, 0.2422, 0.5312], ["O", 0.5808, 0.8355, 0.5377], ["Al", 0.422, 0.6658, 0.0488], ["Sr", 0.1976, 0.5823, 0.666], ["O", 0.2831, 0.9024, 0.1127], ["O", 0.3118, 0.4432, 0.359], ["O", 0.0651, 0.0133, 0.7857], ["Sr", 0.5764, 0.7709, 0.3225], ["O", 0.5699, 0.225, 0.0719], ["O", 0.3438, 0.2492, 0.1517], ["O", 0.0863, 0.1376, 0.4395], ["O", 0.0219, 0.672, 0.6367], ["Sr", 0.3754, 0.812, 0.535], ["Sr", 0.8014, 0.3798, 0.7017], ["Al", 0.2035, 0.7865, 0.0606], ["Sr", 0.9882, 0.219, 0.284], ["Al", 0.8567, 0.4878, 0.9405], ["Al", 0.3522, 0.9529, 0.2363], ["O", 0.0711, 0.5572, 0.321], ["O", 0.4752, 0.6202, 0.7394], ["Sr", 0.9558, 0.5482, 0.4901], ["O", 0.457, 0.0545, 0.4963], ["O", 0.4105, 0.7659, 0.9353], ["Al", 0.3367, 0.0805, 0.5813], ["Al", 0.3693, 0.5372, 0.4618], ["O", 0.2352, 0.978, 0.5477], ["O", 0.9202, 0.5456, 0.8184], ["O", 0.7679, 0.2414, 0.5397], ["O", 0.9533, 0.4199, 0.0414], ["O", 0.5704, 0.2177, 0.8062], ["O", 0.6595, 0.0526, 0.6075], ["Sr", 0.6327, 0.6002, 0.5667], ["O", 0.8057, 0.2903, 0.3023], ["Al", 0.865, 0.0444, 0.091], ["O", 0.1012, 0.3773, 0.4745], ["Al", 0.4396, 0.159, 0.081], ["Sr", 0.3818, 0.2056, 0.3538], ["O", 0.7882, 0.6829, 0.6623], ["O", 0.8566, 0.1506, 0.7325], ["Sr", 0.4938, 0.4411, 0.2463], ["O", 0.3924, 0.1078, 0.9478], ["Sr", 0.6688, 0.1401, 0.2342], ["Al", 0.0188, 0.9079, 0.8808], ["O", 0.0258, 0.2421, 0.874], ["O", 0.4961, 0.5915, 0.4052], ["O", 0.5819, 0.2942, 0.3874], ["O", 0.5999, 0.4291, 0.6827], ["Al", 0.6819, 0.6277, 0.1172], ["Sr", 0.5493, 0.2414, 0.6026], ["O", 0.1431, 0.8502, 0.9395], ["O", 0.0996, 0.2064, 0.0857], ["O", 0.7722, 0.4674, 0.4586], ["O", 0.3898, 0.3981, 0.8211], ["O", 0.8689, 0.1894, 0.0619], ["O", 0.2265, 0.3903, 0.998], ["O", 0.7911, 0.6048, 0.0125], ["Sr", 0.8625, 0.9123, 0.3742], ["Al", 0.3693, 0.6921, 0.8122], ["Sr", 0.296, 0.9351, 0.8459], ["O", 0.3771, 0.4639, 0.5911], ["Al", 0.211, 0.2995, 0.116], ["Al", 0.3266, 0.4765, 0.9308], ["Al", 0.1628, 0.4418, 0.3533], ["O", 0.3846, 0.841, 0.3236], ["O", 0.7295, 0.9927, 0.0754], ["O", 0.076, 0.888, 0.4037], ["O", 0.0943, 0.222, 0.6681], ["O", 0.2931, 0.7781, 0.7199], ["O", 0.6622, 0.9756, 0.3657], ["Al", 0.4886, 0.0999, 0.8269], ["Sr", 0.5493, 0.9101, 0.0305], ["Al", 0.159, 0.0093, 0.4196], ["Sr", 0.1895, 0.7337, 0.3189], ["O", 0.7741, 0.3732, 0.8978], ["O", 0.9248, 0.0288, 0.2248], ["O", 0.6556, 0.4884, 0.1516], ["Sr", 0.2408, 0.2461, 0.8223], ["O", 0.9514, 0.9686, 0.9972], ["O", 0.8747, 0.9837, 0.5627], ["O", 0.4585, 0.0457, 0.1822], ["O", 0.2889, 0.2136, 0.5357], ["O", 0.7613, 0.7044, 0.2201], ["Al", 0.4615, 0.4742, 0.7109], ["Al", 0.0031, 0.1508, 0.7611], ["Al", 0.7991, 0.106, 0.5996], ["Sr", 0.885, 0.7793, 0.0684], ["O", 0.5721, 0.9793, 0.8455], ["O", 0.5528, 0.7078, 0.1102], ["O", 0.9301, 0.8058, 0.8184], ["O", 0.2852, 0.6701, 0.1094], ["O", 0.3758, 0.0916, 0.7237], ["O", 0.4355, 0.52, 0.0219], ["Al", 0.9816, 0.2713, 0.0093], ["Al", 0.5908, 0.9807, 0.4951], ["O", 0.2671, 0.643, 0.4851], ["O", 0.0769, 0.7549, 0.1346], ["Al", 0.9131, 0.6739, 0.7413], ["Sr", 0.0491, 0.8808, 0.6155], ["Sr", 0.8365, 0.4733, 0.2269], ["Sr", 0.7307, 0.1534, 0.9074], ["Sr", 0.1113, 0.0075, 0.1327], ["Sr", 0.5809, 0.3861, 0.9437], ["O", 0.1418, 0.3662, 0.2276], ["O", 0.2468, 0.039, 0.3016]]}, "structure_after_r2scan": {"lattice_angstrom": [[11.713, 0.047, 0.028], [0.047, 11.728, -0.087], [0.028, -0.087, 11.984]], "sites_fractional": [["Sr", 0.6979, 0.8668, 0.7072], ["Al", 0.7276, 0.3251, 0.4234], ["Sr", 0.1077, 0.5446, 0.1076], ["O", 0.268, 0.5947, 0.864], ["Al", 0.1364, 0.244, 0.5322], ["O", 0.581, 0.833, 0.5352], ["Al", 0.4235, 0.666, 0.0496], ["Sr", 0.1989, 0.5841, 0.6693], ["O", 0.2866, 0.8999, 0.1126], ["O", 0.3107, 0.4395, 0.3632], ["O", 0.0672, 0.0125, 0.7849], ["Sr", 0.5779, 0.7703, 0.3227], ["O", 0.5742, 0.218, 0.0676], ["O", 0.3478, 0.2547, 0.1539], ["O", 0.0843, 0.1376, 0.4408], ["O", 0.0227, 0.6734, 0.6395], ["Sr", 0.3744, 0.8105, 0.5334], ["Sr", 0.8049, 0.3786, 0.7028], ["Al", 0.2049, 0.785, 0.058], ["Sr", 0.9912, 0.2176, 0.2848], ["Al", 0.857, 0.489, 0.9397], ["Al", 0.3522, 0.9529, 0.2355], ["O", 0.0688, 0.5591, 0.321], ["O", 0.4829, 0.6195, 0.7467], ["Sr", 0.9526, 0.5584, 0.49], ["O", 0.4575, 0.0554, 0.499], ["O", 0.4105, 0.7662, 0.9386], ["Al", 0.3352, 0.0824, 0.5825], ["Al", 0.3669, 0.5367, 0.4638], ["O", 0.2349, 0.9788, 0.5457], ["O", 0.9202, 0.5463, 0.8189], ["O", 0.7668, 0.2398, 0.5397], ["O", 0.9523, 0.4216, 0.041], ["O", 0.5721, 0.2172, 0.8064], ["O", 0.6605, 0.0489, 0.6082], ["Sr", 0.632, 0.5959, 0.5637], ["O", 0.8057, 0.2857, 0.3039], ["Al", 0.8656, 0.0455, 0.0901], ["O", 0.0967, 0.3782, 0.4729], ["Al", 0.44, 0.1599, 0.0811], ["Sr", 0.3793, 0.2076, 0.3563], ["O", 0.7893, 0.6789, 0.6594], ["O", 0.8554, 0.1489, 0.7306], ["Sr", 0.4929, 0.4402, 0.2476], ["O", 0.3891, 0.1123, 0.9481], ["Sr", 0.6679, 0.1373, 0.235], ["Al", 0.019, 0.9078, 0.8791], ["O", 0.0241, 0.2404, 0.8748], ["O", 0.4926, 0.5927, 0.4058], ["O", 0.5804, 0.2938, 0.3873], ["O", 0.6024, 0.4259, 0.6796], ["Al", 0.6828, 0.6267, 0.1179], ["Sr", 0.5506, 0.2386, 0.6042], ["O", 0.144, 0.8492, 0.9388], ["O", 0.1016, 0.2077, 0.0832], ["O", 0.7719, 0.4671, 0.4555], ["O", 0.3898, 0.3983, 0.8202], ["O", 0.8675, 0.1911, 0.0628], ["O", 0.2271, 0.3926, 0.9999], ["O", 0.7873, 0.6076, 0.0093], ["Sr", 0.8658, 0.9108, 0.3702], ["Al", 0.3731, 0.6928, 0.8149], ["Sr", 0.295, 0.9374, 0.8445], ["O", 0.3797, 0.4701, 0.5938], ["Al", 0.2128, 0.3015, 0.1159], ["Al", 0.3269, 0.4782, 0.9311], ["Al", 0.1603, 0.4424, 0.3543], ["O", 0.385, 0.8426, 0.3234], ["O", 0.732, 0.9862, 0.0764], ["O", 0.077, 0.8853, 0.4031], ["O", 0.0898, 0.226, 0.6681], ["O", 0.3, 0.7781, 0.7204], ["O", 0.6625, 0.9745, 0.3666], ["Al", 0.4865, 0.1021, 0.8277], ["Sr", 0.5478, 0.9109, 0.0298], ["Al", 0.1587, 0.0085, 0.4189], ["Sr", 0.1925, 0.7336, 0.3152], ["O", 0.776, 0.3724, 0.8965], ["O", 0.9266, 0.0276, 0.2211], ["O", 0.6559, 0.4875, 0.153], ["Sr", 0.2376, 0.2488, 0.8227], ["O", 0.9529, 0.9717, 0.9945], ["O", 0.8789, 0.9839, 0.5562], ["O", 0.4578, 0.0469, 0.1815], ["O", 0.2864, 0.2159, 0.5376], ["O", 0.7643, 0.7008, 0.2215], ["Al", 0.4646, 0.4744, 0.7131], ["Al", 0.0024, 0.1507, 0.7604], ["Al", 0.8001, 0.1039, 0.5982], ["Sr", 0.8821, 0.784, 0.0689], ["O", 0.5666, 0.9771, 0.845], ["O", 0.5536, 0.7095, 0.1119], ["O", 0.9266, 0.8075, 0.8182], ["O", 0.285, 0.6674, 0.1091], ["O", 0.3738, 0.0946, 0.7241], ["O", 0.4383, 0.5199, 0.0198], ["Al", 0.9811, 0.2715, 0.0094], ["Al", 0.5917, 0.9792, 0.4952], ["O", 0.2614, 0.6428, 0.4855], ["O", 0.0768, 0.7578, 0.1323], ["Al", 0.9124, 0.674, 0.7421], ["Sr", 0.0488, 0.8814, 0.6137], ["Sr", 0.8361, 0.4704, 0.2314], ["Sr", 0.7325, 0.1515, 0.9063], ["Sr", 0.1135, 0.0076, 0.1277], ["Sr", 0.5822, 0.3833, 0.9461], ["O", 0.1414, 0.3667, 0.2283], ["O", 0.2442, 0.0396, 0.3003]]}, "run_times": ["r²SCAN and HSE06 on the channel's crystal in our DFT code (8 atoms): 8 s on 16 vCPUs (Intel Xeon).", "melt and quench of the insulator on the channel with PET-MAD, 10 runs (288 atoms): 897 to 3,015 s each on 16 vCPUs (AMD EPYC, Intel Xeon).", "r²SCAN relaxation of the stack in our DFT code, 10 runs (384 atoms): 194 to 441 s each on 16 vCPUs (AMD EPYC, Intel Xeon).", "melt, quench and vibrations of the glass with PET-MAD, on its energy's gradient, 6 runs (108 atoms): 2,146 to 4,028 s each on 4 vCPUs (AMD EPYC, Intel Xeon).", "r²SCAN relaxation of the glass in our DFT code, 6 runs (108 atoms): 80 to 471 s each on 16 vCPUs (AMD EPYC, Intel Xeon).", "levels of the glass in our DFT code, once with HSE06 and twice with dielectric-dependent PBE0, 6 runs (108 atoms): 180 to 767 s each on 16 vCPUs (AMD EPYC, Intel Xeon)."]}